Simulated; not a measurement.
{"formula": "AgCd2AlTe4", "space_group": "I-42m", "property": "piezoelectric response", "method": {"name": "r²SCAN+rVV10, from the Berry phases and stresses of strained cells, the Born charges and the vibrations at Γ, at 0 K, with the response to a field in r²SCAN", "program": "dft", "known_error": "In our tests of r²SCAN on three crystals like wurtzite, d₃₃ was 2 to 20% from the measured one, and a soft crystal's coefficients, or those whose electrons' and atoms' parts largely cancel, can be much further off."}, "notes": ["The coefficients are the independent ones of one domain, in Voigt's notation, with x along a and y in the plane of a and b. e is for a held strain, and d for a free crystal.", "The values leave out spin–orbit coupling.", "The remaining notes are on the crystal's structure and ground state.", "r²SCAN+rVV10 puts Cu's and Ag's filled d levels too high, so such a compound's gap is typically 0.6 to 1.1 eV too narrow, and can close.", "With spin–orbit coupling a gap in r²SCAN+rVV10 is usually too narrow, so it needn't be nearer the real one than the gap without."], "caution": "Some of these results are doubtful; see the notes after them.", "values": {"largest_longitudinal_e_C_per_m2": 0.14, "largest_longitudinal_d_pC_per_N": 3.3, "largest_shear_d_pC_per_N": 7.0, "size_of_hydrostatic_d_pC_per_N": 0.0, "largest_longitudinal_g_mV_m_per_N": 36.1, "largest_thickness_coupling_k2_percent": 0.3, "largest_shear_thickness_coupling_k2_percent": 1.1, "largest_clamped_film_e31f_C_per_m2": 0.15, "largest_harvesting_figure_GPa": 0.3, "e_C_per_m2": {"e14": -0.15, "e36": -0.06}, "d_pC_per_N": {"d14": -7.0, "d36": -3.0}, "elastic_constants_GPa": {"C11": 59.0, "C12": 39.3, "C13": 40.3, "C33": 56.6, "C44": 20.9, "C66": 20.9}}, "structure": {"cell": {"a": 6.431, "c": 12.524}, "sites": [["Ag", "2a", 0, 0, 0], ["Cd", "4d", 0, 0.5, 0.25], ["Al", "2b", 0, 0, 0.5], ["Te", "8i", 0.239, 0.239, 0.3825]], "relaxed_in": "r²SCAN+rVV10", "starting_structure": "a calculated one, made by putting other elements into a structure from the Materials Project or the Crystallography Open Database and relaxing it with the learned potential PET-OMat"}, "ground_state": {"method": "r²SCAN+rVV10", "program": "dft", "energy_above_hull_meV_per_atom": 1, "magnetic_order": "none"}, "notes_on_the_results": {"notes": ["The longitudinal e is largest in size along (x, y, z) = (0.58, 0.58, 0.58), at −0.14 C/m². Of that, +0.65 comes from the electrons with the atoms held, and −0.79 from the atoms' shifts.", "A plate's most nearly longitudinal thickness vibration has a coupling k² of up to 0.3%, with the plate's normal along (x, y, z) = (0.58, 0.58, 0.57). Along it, the static permittivity with the cell held is 10.1, and the stiffness against stretching is 74 GPa. A shear thickness vibration's k² is up to 1.1%, with the normal along the lattice's [110].", "In a film that its substrate holds in the plane, the transverse coefficient e₃₁,f, which is the charge on its faces for a stretch in the plane, is up to 0.15 C/m² in size, with the film's normal along (x, y, z) = (0.56, 0.56, 0.62). The harvesting figure e₃₁,f²/ε is up to 0.3 GPa, with the normal along (x, y, z) = (0.56, 0.56, 0.62), where the film's relative permittivity is 10.1.", "In size, the largest longitudinal d is 3.3 pC/N, along (x, y, z) = (0.58, 0.58, 0.58). The largest voltage coefficient g of a plate with electrodes on its faces, which is d over the free crystal's permittivity, both along its normal, is 36.1 mV m/N, along (x, y, z) = (0.57, 0.57, 0.58). The largest shear coefficient of any cut is 7.0 pC/N in size, with the field along a, and the shear in the plane normal to the field. The crystal isn't polar, so an equal pressure on all sides gives no polarisation.", "The electrons' and the atoms' parts largely cancel, so e and the figures that follow from it are rough."]}, "run_times": {"this_property": ["r²SCAN+rVV10 finite-difference Γ-point phonons with their ground state (8 atoms, 5×5×5 k-mesh): 2.4 min on 16 vCPUs (AMD EPYC).", "r²SCAN DFPT permittivity and Born charges with their ground state (8 atoms, 5×5×5 k-mesh, 10×10×10 k-mesh for the field's response in a reduced basis): 2.6 min on 16 vCPUs (AMD EPYC).", "r²SCAN+rVV10 single point with Berry-phase polarisation, 5 runs (8 atoms, 5×5×5 k-mesh): 71 s to 1.9 min each on 4 vCPUs (Intel Xeon), summing to 7.9 min.", "Together these used 1.9 vCPU-hours."]}}